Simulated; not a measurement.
{"formula": "BaCu2Si2O7", "space_group": "Pnma", "property": "Bader charges", "method": {"name": "r²SCAN+U (U = 3 eV on Cu), with Bader's analysis of the density", "program": "our DFT code", "known_error": "In our tests on over 100 crystals, our DFT code's and VASP's mean charges of an element differed by 0.01 e in the median, and by about 0.3 e at most, in perchlorates, where our DFT code's match a calculation with all the electrons."}, "notes": ["Sites are numbered by element in the order of the structure's list, and are given only where an element's atoms differ by 0.05 e or more.", "A Bader charge is not an oxidation state: in a salt it's usually smaller, and in an alloy it also counts how the atoms share the space.", "Our own script averages the atoms' charges, and gives any maximum of the density on a bond between two like atoms of a non-metal or metalloid to those atoms.", "The remaining notes are on the crystal's structure and ground state.", "In our tests on ten oxides and oxychlorides of divalent Cu, the gap in r²SCAN with a U missed measured ones by 0.4 eV on average, and was from 1.0 too narrow to 0.4 too wide.", "r²SCAN+U can choose the wrong magnetic order, or give one to a crystal that really has none."], "values": {"mean_charges_e": {"Ba": 1.69, "Cu": 1.21, "Si": 3.31, "O": -1.53}, "charges_of_unlike_sites_e": {"O1": -1.69, "O2": -1.52, "O3": -1.53, "O4": -1.47}, "mean_basin_volumes_Å3": {"Ba": 24.9, "Cu": 11.7, "Si": 2.8, "O": 14.7}}, "structure": {"cell": {"a": 6.864, "b": 13.175, "c": 6.922}, "sites": [["Ba", "4c", 0.012, 0.25, 0.0421], ["Cu", "8d", 0.223, 0.5039, 0.7914], ["Si", "8d", 0.001, 0.6341, 0.4748], ["O", "4c", 0.4046, 0.25, 0.9865], ["O", "8d", 0.0655, 0.1143, 0.7456], ["O", "8d", 0.1715, 0.1336, 0.3652], ["O", "8d", 0.1817, 0.5585, 0.5321]], "relaxed_in": "r²SCAN+U (U = 3 eV on Cu)", "starting_structure": "a measured one from the Crystallography Open Database"}, "ground_state": {"method": "r²SCAN+U", "program": "our DFT code", "energy_above_hull_meV_per_atom": 0, "magnetic_order": "antiferromagnetic"}, "run_times": {"this_property": ["Our DFT code, r²SCAN+U single point with Bader charges (48 atoms, 64 k-points, spin-polarised): 3.2 min on 16 vCPUs (AMD EPYC)."]}}